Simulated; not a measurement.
{"formula": "Sr3RhCmO6", "space_group": "R-3c", "property": "refractive index and optical absorption", "method": {"name": "r²SCAN by independent particles, moved to HSE06's gap, without excitons, local fields, phonons or spin–orbit coupling", "program": "dft", "known_error": "We have no test on magnets, and in our tests on 54 other crystals with direct gaps over 1.2 eV, it missed the refractive index measured below the gap by 3% on average."}, "notes": ["In a magnet one shift for all transitions is crude, and those within an ion's own shell, which colour many such crystals, are missing. If p, d or f levels of Cm form a band edge, spin–orbit coupling mixes them, which can brighten a weak or forbidden transition, though not one that parity forbids. r²SCAN misplaces the f levels of Cm, so the transitions from or to them are unreliable.", "Spin–orbit coupling, which is left out, narrows the band gap by an estimated 0.08 eV, and may move the onsets by as much.", "The onsets share the error of HSE06's gap. We have no test on such magnets, and in our tests on four magnetic dioxides of actinides HSE06 missed the measured gap by 0.3 eV on average.", "The remaining notes are on the crystal's structure and ground state.", "Nearly all the compounds of Cm from which the hull is built are copies of like elements' compounds, so a missing competing phase is likelier than usual.", "The gap in r²SCAN is typically 20 to 30% too narrow, by our tests.", "r²SCAN can choose the wrong magnetic order, or give one to a crystal that really has none."], "structure": {"cell": {"a": 9.807, "c": 11.525}, "sites": [["Sr", "18e", 0.37, 0, 0.25], ["Rh", "6b", 0, 0, 0], ["Cm", "6a", 0, 0, 0.25], ["O", "36f", 0.0233, 0.1818, 0.3915]], "relaxed_in": "r²SCAN", "starting_structure": "a guess, made by putting other elements into another crystal's structure, with its cell estimated from like compounds, by learned potentials and a fit to DFT's volumes"}, "values": {"refractive_index_at_long_wavelengths": 2.09, "electronic_permittivity": 4.37, "refractive_index_at_589_nm": 2.15, "refractive_index_at_589_nm_by_polarisation": {"across c": 2.1, "along c": 2.25}, "birefringence_at_long_wavelengths": 0.135, "birefringence_at_589_nm": 0.154, "abbe_number": 26, "onset_of_direct_absorption_at_1_per_μm_eV": 3.83, "onset_above_band_gap_eV": 0.12, "onset_of_direct_absorption_at_10_per_μm_eV": 4.25, "direct_absorption_at_589_nm_per_μm": 0, "efficiency_of_an_ideal_solar_cell_0.5_μm_thick_by_direct_absorption_percent": 0.2}, "ground_state": {"method": "r²SCAN", "program": "dft", "energy_above_hull_meV_per_atom": 0, "magnetic_order": "antiferromagnetic"}, "notes_on_the_results": {"notes": ["Every transition is moved up by 1.49 eV, which makes the least direct gap 3.82 eV, as in HSE06. The band gap in HSE06 is 3.72 eV, and without phonons nothing is absorbed between the two.", "The transition across r²SCAN's least direct gap, at Γ, is weak: its Kane energy 2|p|²/m is 0.03 eV, as a mean over polarisations (0.04 across c and 0.00 along c). That is summed over the 4 transitions within about 0.03 eV of the lowest. The first transition at that point whose mean Kane energy is 1 eV or more lies 1.98 eV higher.", "The polarisations' onsets lie close together: their spread, from where one reaches 1 per μm to where all do, is 0.05 eV.", "Up to 11 eV, the mean ε₂, smoothed by 0.1 eV, has peaks of 1.2 at 4.3 eV, 1.9 at 4.9 eV, 5.7 at 6.3 eV and 5.7 at 7.1 eV."]}, "run_times": {"this_property": ["HSE06 single point with band energies (22 atoms, 3×3×3 k-mesh, bands at 4 k-points, spin-polarised): 5.6 min on 16 vCPUs (Intel Xeon).", "r²SCAN single point with independent-particle optics, 2 runs (22 atoms, 128 k-points, spin-polarised): 82 s (1 k-point for the optics, 96 empty bands) and 24 min (132 empty bands, k·p interpolation between the k-points) on 16 vCPUs (Intel Xeon).", "Together these used 8.2 vCPU-hours."]}}